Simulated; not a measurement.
{"formula": "Cu2ZnSiS4", "space_group": "Pmn2_1", "property": "point defect", "of": {"defect": "Zn vacancy"}, "method": {"name": "r²SCAN supercell at one k-point, searched from several starting structures in PBEsol, corrected for its size, and set against HSE06's band edges", "program": "VASP 6.6.1, with our DFT code for the band edges and the permittivity, and pydefect 0.10.1 for the correction", "known_error": "This sort of defect wasn't checked systematically, but donors' levels deeper than 0.1 eV were 0.4 eV from measured ones on average, and anion vacancies' 0.6 eV; formation energies were 0.5 eV off for Schottky and Frenkel pairs, nearly all in halides, and a like calculation of neutral oxygen vacancies was 0.8 eV off."}, "notes": ["Charges from +2 to −2 were calculated, in a supercell of 64 atoms whose images lie 11.5 Å apart. There, at one mean-value k-point, away from Γ, VASP relaxed 18 defect structures with PBEsol, and then, with r²SCAN, the best at each charge that the defect held. A relaxation stops, often at its first step in the second functional, once it is predicted to gain under 4 meV more in the first or 8 meV in the second, and that gain is counted. One that runs out of steps may have up to 50 meV left. The size correction (after Kumagai and Oba) uses a static permittivity of 8.2 to 9.2 by axis.", "At a charge of 0 or above, the vacancy's holes can bond the anions around it in many ways. So further starting structures brought those anions together, or moved one towards the empty site. The most promising new structures, if any, were also relaxed in r²SCAN, and count where it finds them clearly lower. A still lower one isn't ruled out.", "The remaining notes are on the crystal's structure and ground state.", "r²SCAN puts Cu's and Ag's filled d levels too high, so such a compound's gap is typically 0.6 to 1.1 eV too narrow, and can close."], "caution": "Some of these results are doubtful; see the notes after them.", "structure": {"cell": {"a": 7.311, "b": 6.41, "c": 6.116}, "sites": [["Cu", "4b", 0.248, 0.1717, 0], ["Zn", "2a", 0, 0.3483, 0.4908], ["Si", "2a", 0, 0.6702, 0.9897], ["S", "2a", 0, 0.3553, 0.8738], ["S", "2a", 0, 0.6804, 0.3405], ["S", "4b", 0.2371, 0.8341, 0.8712]], "relaxed_in": "r²SCAN", "starting_structure": "a measured one from the Crystallography Open Database"}, "values": {"host_band_gap_eV": 2.67, "stable_charges": [0, -1, -2], "further_charges_may_be_stable": true, "transition_levels": [{"charges": "0/-1", "above_valence_band_eV": null, "below_conduction_band_eV": null}, {"charges": "-1/-2", "above_valence_band_eV": 0.44, "below_conduction_band_eV": 2.23}], "formation_energy_with_fermi_level_at_valence_band_top_eV": {"0": null, "-1": 2.18, "-2": 2.62}, "formation_energy_with_fermi_level_in_mid_gap_eV": -0.04, "growth_for_these_energies": {"favours_the_defect": "most", "chemical_potentials_from_elements_at_0_K_eV": {"Zn": -1.48}, "in_equilibrium_with": ["solid SiS₂ from the Materials Project", "solid ZnS from the Materials Project", "solid Cu₃SiS₄ from Alexandria"]}, "opposite_growth": {"chemical_potentials_from_elements_at_0_K_eV": {"Zn": -0.91}, "in_equilibrium_with": ["solid Cu₄Si from our own calculations", "solid SiS₂ from the Materials Project", "solid ZnS from the Materials Project"], "adds_to_formation_energy_eV": 0.57}, "unpaired_electrons": {"-1": 1, "-2": 0}}, "ground_state": {"method": "r²SCAN", "program": "our DFT code", "energy_above_hull_meV_per_atom": 0, "magnetic_order": "none"}, "notes_on_the_results": {"notes": ["Aligned by the mean electrostatic potential, HSE06's valence-band top lies 0.72 eV below r²SCAN's, and its conduction-band bottom 0.14 eV above r²SCAN's, whose gap is 1.80 eV with the supercell's settings. Unless it is said below, a deep level stays put while those edges move, so its depth changes by that edge's shift.", "The level (0/−1) isn't given: a further hole may well be held like the one before it, but this method can't show how deeply. It isn't known whether the defect can turn positive. At a charge of −1 the hole has a wide orbital made of the band's own states, so that hole's energy is counted from the valence-band top, and moves with it from r²SCAN to HSE06.", "At a charge of −2, its 4 nearest S (at first 2.32 to 2.37 Å away) move about 0.05 Å inwards. At a charge of −1, with one unpaired electron, its 4 nearest S (at first 2.32 to 2.37 Å away) move about 0.05 Å inwards.", "The following capture's numbers are only for information, and aren't settled, since a carrier has a wide orbital, which so small a cell confines. At a charge of −1 the defect can capture an electron from the conduction-band bottom, which frees 2.23 eV. The atoms then move, by 0.4 amu^½ Å in mass-weighted distance, and give 0.07 eV to phonons, so the emission peaks at 2.16 eV. Of that relaxation, 0.06 eV is the correction for the cell's size, mostly for the ions' polarisation beyond it. The motion and its forces are only those within the cell. They relax too little within the cell for the phonons' energy to be told from noise, but by a classical estimate the band is 0.14 eV wide at half its height at 300 K. As it came, that energy is 39 meV, for a Huang–Rhys factor of 1.8, which is only for information. The two states' parabolas cross 16.7 eV up, which is the classical barrier to capture without light. Any error in HSE06's gap passes into these energies.", "With the Fermi level at the conduction-band bottom, Cu on Zn's site and a distant vacancy of Cu together cost 0.7 eV less, so there this vacancy may turn into such a pair.", "These numbers aren't settled, and are only for information. With the Fermi level at the valence-band top, the formation energy came out at 2.02 eV or less at a charge of 0. A bound isn't a run's energy, but that of the next charge with a weakly bound carrier added.", "With the Fermi level at the valence-band top, the formation energy is 3.38 eV at a charge of +2 and 4.30 eV at +1. By these runs those charges are never stable, and in a larger cell the defect may not keep them.", "With the Fermi level less than 1.36 eV below the conduction-band bottom its energy is below zero, so it would form until it had pushed the Fermi level back.", "HSE06 often makes so wide a gap too narrow, by a few tenths of an eV or, in the widest, by over 2 eV, so levels may lie further from one edge or both than is given, and one just inside the true gap may be missed. The edges' error also passes into the formation energies of charged states, and of those with a shallow or localised carrier.", "Another form of this crystal is 2 meV per atom lower, so this one may be unstable to a distortion that this supercell can't hold."]}, "run_times": {"this_property": ["Our DFT code, r²SCAN single point (16 atoms, 36 k-points): 14 s on 4 vCPUs (AMD EPYC).", "Our DFT code, HSE06 single point with band energies (16 atoms, 36 k-points, bands at 1 k-point): 91 s on 16 vCPUs (AMD EPYC).", "Our DFT code, r²SCAN single point with band energies (16 atoms, 64 k-points, bands at 4 k-points): 20 s on 4 vCPUs (AMD EPYC).", "Our DFT code, r²SCAN DFPT Γ-point phonons, permittivity and Born charges with their ground state (16 atoms, 54 k-points, further k-points of its own for the field's response): 68 s on 16 vCPUs (AMD EPYC).", "pydefect, finite-size charge corrections, 16 runs: 1 to 3 s each on 4 vCPUs, summing to 32 s.", "Its runs, timed or not, include those on the perfect crystal, and any on an element, but not those behind its hull of competing phases."]}}